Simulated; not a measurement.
{"formula": "SmCu2Sn2", "space_group": "P4/nmm", "property": "orbital make-up of the electronic states", "method": {"name": "r²SCAN, with Löwdin's projections of the states", "program": "our DFT code", "known_error": "In our tests on 61 crystals, our DFT code and VASP agreed within 0.05 eV on a centre and 1 point on a share nine times in ten, but another choice of orbitals often changes a share by 10 to 60% of itself, and typically moves a centre by 0.1 eV, or by 0.3 for an early metal's d and 0.7 for a metal's p."}, "notes": ["Our DFT code projects the states on free atoms' orbitals, made orthogonal by Löwdin's method, and our own script averages over energy, so counts and shares are approximate.", "A shell's centre is the mean energy of the middle 80% of its filled states, over all its element's atoms, and its marks are the means around their 10% and 90% points. Its count includes its share of the bonds, so a formally empty shell has one too.", "Energies are from the Fermi level, and states are counted down to −12 eV, or −17 for Sm 5d, Sn 5s and Sn 5p. A shell may have gaps between its marks, so its centre is a mean and needn't be a level. Weight in a distant band can pull a mark far out, and the centre too.", "Densities of states are of both spins, and are converged to about 5%, except beside narrow peaks and in dips. Those at the Fermi level are averaged over about 0.1 eV, so beside a steep edge they take in its tail.", "The rest of the states lies in shells that aren't named, such as most elements' outer s, or in no orbital, as between the atoms. Most metals' empty p shells aren't projected on, so their neighbours' counts and shares take in part of that weight.", "The d shell of Sm is wide enough to take in part of the neighbours' states, so its weight in the filled states and at the Fermi level can be too high.", "These states are calculated without spin–orbit coupling, which would split Sn 5p.", "The remaining notes are on the crystal's structure and ground state.", "Sm is calculated as trivalent, with its 4f electrons held in the core, so their moment and levels are left out. Its PAW file is pslibrary's, regenerated with an added f projector that was set by agreement with VASP.", "r²SCAN puts grey tin, the reference for Sn, about 0.1 eV per atom too far below white tin, the metal (against the real difference in Mehl et al., arXiv:2010.07168). So a metal's formation energy can be about 0.1 eV too high for each Sn atom, as our fit to measured intermetallics also finds, with a wide scatter. That changes its energy above the hull only where elemental Sn is a competing phase.", "The ground state's values with spin–orbit coupling are our DFT code's without it, plus the changes that VASP finds in r²SCAN, since our DFT code can't add it with our PAW files that hold 4f electrons in the core."], "caution": "The crystal's structure or ground state is in some doubt; see the notes after the results.", "structure": {"origin_choice": 2, "cell": {"a": 4.412, "c": 10.563}, "sites": [["Sm", "2c", 0.25, 0.25, 0.2371], ["Cu", "2a", 0.75, 0.25, 0], ["Cu", "2c", 0.25, 0.25, 0.6364], ["Sn", "2b", 0.75, 0.25, 0.5], ["Sn", "2c", 0.25, 0.25, 0.8728]], "relaxed_in": "r²SCAN", "starting_structure": "a calculated one from the Materials Project"}, "values": {"filled_shells": {"Sm 5d": {"electrons_per_atom": 2.3, "centre_eV": -2.27, "lower_mark_eV": -6.8, "upper_mark_eV": -0.4}, "Cu 3d": {"electrons_per_atom": 9.7, "centre_eV": -3.47, "lower_mark_eV": -4.2, "upper_mark_eV": -2.5}, "Sn 5s": {"electrons_per_atom": 1.4, "centre_eV": -7.84, "lower_mark_eV": -10.1, "upper_mark_eV": -2.6}, "Sn 5p": {"electrons_per_atom": 3.1, "centre_eV": -3.17, "lower_mark_eV": -6.4, "upper_mark_eV": -0.8}}, "states_at_the_fermi_level_per_eV_per_atom": 0.31, "mean_states_per_eV_per_atom_in_ranges_from_the_fermi_level": {"−1.5 to 0 eV": 0.44, "−0.3 to 0 eV": 0.37, "0 to 0.3 eV": 0.3, "0 to 1.5 eV": 0.26}, "shares_at_the_fermi_level_percent": {"Sn 5p": 39, "Sm 5d": 34, "Cu 3d": 12, "Sn 5s": 7, "the rest": 8}, "states_at_the_fermi_level_per_eV_per_atom_of_its_element": {"Sm 5d": 0.52, "Cu 3d": 0.095, "Sn 5s": 0.051, "Sn 5p": 0.3}}, "ground_state": {"method": "r²SCAN", "program": "our DFT code", "energy_above_hull_meV_per_atom": 4, "magnetic_order_without_4f_moments": "none"}, "notes_on_the_results": {"notes": ["Within 1.5 eV of the Fermi level the density of states, per eV and atom and averaged over about 0.1 eV, is highest (0.61) at the lower end of that range. Within 1.5 eV of the Fermi level it is lowest (0.13) at +0.75 eV.", "The remaining notes are on the crystal's structure and ground state.", "Learned potentials relaxed some other structures of this formula and put them higher, and DFT didn't calculate them, so one may still be lower."]}, "run_times": {"this_property": ["Our DFT code, r²SCAN single point with density of states (10 atoms, 256 k-points, 1,575-point k-mesh for the density of states): 18 s on 16 vCPUs (AMD EPYC)."]}}